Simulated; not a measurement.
{"formula": "BaYBr5", "space_group": "C2/c", "property": "refractive index and optical absorption", "method": {"name": "r²SCAN+rVV10 by independent particles, moved to HSE06's gap, without excitons, local fields, phonons or spin–orbit coupling", "program": "dft", "known_error": "In our tests on 54 crystals with direct gaps over 1.2 eV, it missed the refractive index measured below the gap by 3% on average, while Abbe numbers were about a quarter too high, and absorption near the edge was often only half the measured."}, "notes": ["The onsets rest on HSE06's gap, which is too narrow in such halides, and leave out excitons, which lower a real edge and so take back part of that error. In our tests on five, that gap lay from 1.5 eV under the measured edge of absorption to 0.3 above it.", "Coordinates of k are in the reciprocal axes of the conventional cell.", "The remaining notes are on the crystal's structure and ground state.", "The gap of a halide in r²SCAN+rVV10 is typically 25 to 35% too narrow, by our tests."], "caution": "The crystal's structure or ground state is in some doubt; see the notes after the results.", "values": {"refractive_index_at_long_wavelengths": 1.86, "electronic_permittivity": 3.47, "refractive_index_at_589_nm": 1.91, "refractive_index_at_589_nm_by_polarisation": {"at 31° from c": 1.88, "along b": 1.9, "at 54° from a": 1.94}, "birefringence_at_long_wavelengths": 0.052, "birefringence_at_589_nm": 0.058, "abbe_number": 27, "onset_of_direct_absorption_at_1_per_μm_eV": 4.73, "onset_above_band_gap_eV": 0.13, "onset_of_direct_absorption_at_10_per_μm_eV": 4.86, "direct_absorption_at_589_nm_per_μm": 0, "efficiency_of_an_ideal_solar_cell_0.5_μm_thick_by_direct_absorption_percent": 0.0}, "structure": {"cell": {"a": 11.865, "b": 7.919, "c": 11.216, "beta": 112.33}, "sites": [["Ba", "4e", 0, 0.4811, 0.25], ["Y", "4a", 0, 0, 0], ["Br", "4e", 0, 0.0604, 0.25], ["Br", "8f", 0.1066, 0.317, 1.0218], ["Br", "8f", 0.2177, 0.1556, 0.6309]], "relaxed_in": "r²SCAN+rVV10", "starting_structure": "a calculated one from the Materials Project"}, "ground_state": {"method": "r²SCAN+rVV10", "program": "dft", "energy_above_hull_meV_per_atom": 85, "magnetic_order": "none"}, "notes_on_the_results": {"notes": ["Every transition is moved up by 0.75 eV, which makes the least direct gap 4.63 eV, as in HSE06. The band gap in HSE06 is 4.59 eV, and without phonons nothing is absorbed between the two.", "The transition across r²SCAN+rVV10's least direct gap, at the zone-boundary point k = (0.5, 0.5, 0), is weak: its Kane energy 2|p|²/m is 0.06 eV, as a mean over polarisations. The first transition at that point whose mean Kane energy is 1 eV or more lies 1.26 eV higher.", "Some polarisation reaches 1 per μm at 4.68 eV, and at 4.80 eV all of them do, a spread of 0.12 eV. The first polarisation lies at 9° from a and the last along c, 79° apart.", "Up to 12 eV, the mean ε₂, smoothed by 0.1 eV, has peaks of 3.8 at 6.0 eV and 5.1 at 7.9 eV.", "The remaining notes are on the crystal's structure and ground state.", "The crystal's relaxation moved far from the starting structure.", "Another structure of this formula, one from the Materials Project in space group C2/c too but with its atoms arranged differently, lies 71 meV per atom below the crystal."]}, "run_times": {"this_property": ["HSE06 single point with band energies (14 atoms, 15 k-points, bands at 6 k-points): 32 s on 16 vCPUs (Intel Xeon).", "r²SCAN+rVV10 single point with independent-particle optics (14 atoms, 48 k-points, 160 bands, k·p interpolation between the k-points): 3.3 min on 4 vCPUs (Intel Xeon).", "r²SCAN+rVV10 single point with independent-particle optics (14 atoms, 48 k-points, 1 k-point for the optics, 59 empty bands): 67 s on 4 vCPUs (Intel Xeon).", "Together these used 26 vCPU-minutes."]}}